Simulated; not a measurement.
{"formula": "Y4GeTe4", "space_group": "C2/m", "property": "point defect", "of": {"defect": "Zr on Y's site", "site": ["Y", "4i", 0.4102, 0, 0.0944]}, "method": {"name": "HSE06 supercell at one k-point, with the atoms held where r²SCAN+rVV10 left them after a search in PBEsol, and corrected for its size", "program": "VASP 6.6.1, with our DFT code for the band gap and the permittivities, and pydefect 0.10.1 for the correction", "known_error": "Twenty donors' levels were 0.13 eV from measured ones on average, but the eight deeper than 0.1 eV were 0.3 off and the worst 1.2; those tests had no host whose gap r²SCAN closes."}, "notes": ["VASP then ran HSE06 on two of the defect's structures and on the perfect cell, with the atoms held. Those are the states that were stable in r²SCAN or might become so, with any other spin that lay lowest in PBEsol but that neither of the two could hold, and the hybrid hasn't tested any other charge. The valence-band top is the perfect cell's highest level, moved by r²SCAN's step from its k-point to the true top, and the gap of 0.2 eV is HSE06's by our DFT code. Spin–orbit coupling is left out, and may narrow that gap by up to a few tenths of an eV.", "A shallow level's depth isn't the hybrid's own, since the model takes its mass and permittivity from the study in r²SCAN."], "caution": "Some of these results are doubtful; see the notes after them.", "values": {"host_band_gap_eV": 0.17, "stable_charges": [1, 0], "transition_levels": [{"charges": "+1/0", "above_valence_band_eV": 0.17, "below_conduction_band_eV": 0.0, "kind": "shallow donor"}]}, "structure": {"cell": {"a": 14.326, "b": 4.29, "c": 10.53, "beta": 120.02}, "sites": [["Y", "4i", 0.1922, 0, 0.2917], ["Y", "4i", 0.4102, 0, 0.0944], ["Ge", "2a", 0, 0, 0], ["Te", "4i", 0.1945, 0, 0.7979], ["Te", "4i", 0.3987, 0, 0.5952]], "relaxed_in": "r²SCAN+rVV10", "starting_structure": "a guess, made by putting other elements into another crystal's structure, and relaxing or resizing it with learned potentials"}, "ground_state": {"method": "r²SCAN+rVV10", "program": "our DFT code", "energy_above_hull_meV_per_atom": 0, "magnetic_order": "none"}, "notes_on_the_results": {"notes": ["Charges from +1 to −1 were calculated, in a supercell of 54 atoms whose images lie 11.3 Å apart. There, at one mean-value k-point, away from Γ, VASP relaxed eleven defect structures with PBEsol, and then, with r²SCAN+rVV10, the best at each charge that the defect held. A relaxation stops, often at its first step in the second functional, once it is predicted to gain under 4 meV more in the first or 8 meV in the second, and that gain is counted. One that runs out of steps may have up to 50 meV left. The size correction (after Kumagai and Oba) uses a static permittivity of 17 to 24 by axis, from our DFT code's perturbation theory with r²SCAN. That functional gives this crystal next to no gap, so the permittivity is a rough one, from a coarse k-mesh that avoids the points of high symmetry. Of two sites it is on the one that is lowest at a charge of +1, by 0.15 eV in PBEsol. Its other charges were started only there, and on another site its levels may differ.", "As the Fermi level rises through the gap, the defect's charge goes from +1 to 0. (+1/0) is shallow: no deeper state of its electron was found, and a hydrogen-like model with a calculated band mass of 0.25 free-electron masses binds it by under 0.01 eV. No negative state was found to be stable in the gap.", "Counting from the valence-band top, the study from r²SCAN+rVV10's energies, in the same gap, has (+1/0) shallow, under 0.01 eV from the conduction-band bottom by a hydrogen-like model.", "At a charge of +1, it has 2 Ge at 2.70 Å and 4 Te at 2.92 to 3.19 Å, where Y had 2 Ge at 2.92 Å and 4 Te at 3.04 to 3.14 Å.", "Where Zr has a partly filled d or f shell, its levels are less sure, since its structures and spins come from semilocal functionals, and a hybrid too can misplace such a shell. At a charge of −1 the extra electrons spread widely from each of the search's usual starting structures that settled in PBEsol, whose conduction band lies too low. So four distorted starting structures were relaxed again at a k-point where that band lies 0.29 eV higher. None gave a settled structure with those electrons localised in the gap. A DX centre isn't ruled out.", "With so narrow a gap in r²SCAN the bands are far from parabolic, so the band mass is rough, and so is a shallow level's depth. Only the nearest neighbours are listed, so longer bonds may be left out.", "In r²SCAN+rVV10 the crystal's bands meet or nearly do, so its step to the valence-band top is rough.", "The remaining notes are on the crystal's structure and ground state.", "The ground state's bands, in r²SCAN+rVV10, touch or overlap only slightly, and that functional can close a real gap."]}, "run_times": {"this_property": ["Our DFT code, r²SCAN single point (9 atoms, 36 k-points): 16 s on 4 vCPUs (Intel Xeon).", "Our DFT code, r²SCAN single point (9 atoms, 300 k-points): 16 s on 16 vCPUs (Intel Xeon).", "Our DFT code, r²SCAN single point with band energies, 2 runs (9 atoms, 180 k-points): 9 s (bands at 27 k-points) and 21 s (bands at 233 k-points) on 16 vCPUs.", "Our DFT code, r²SCAN single point with band energies (9 atoms, 81 k-points, bands at 4 k-points): 22 s on 4 vCPUs (Intel Xeon).", "Our DFT code, HSE06 single point with band energies, 2 runs (9 atoms, 81 k-points, bands at 5 k-points): 3.5 to 4.8 min each on 16 vCPUs.", "Our DFT code, r²SCAN DFPT permittivity and Born charges with their ground state (9 atoms, 30 k-points): 2.5 min on 16 vCPUs (Intel Xeon).", "Our DFT code, r²SCAN DFPT Γ-point phonons with their ground state (9 atoms, 30 k-points): 4.7 min on 16 vCPUs (AMD EPYC).", "pydefect, finite-size charge corrections, 11 runs: 2 to 3 s each on 4 vCPUs, summing to 23 s.", "Its runs, timed or not, include those on the perfect crystal, and the semilocal search for the defect's structures."]}}